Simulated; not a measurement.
{"formula": "Pd3Cu3B", "space_group": "Fd-3m", "property": "relaxed structure and formation energy", "method": {"name": "r²SCAN", "program": "dft", "known_error": "On alloys and other crystals with few anions or none in our tests, it missed measured formation enthalpies by 0.05 eV per atom and volumes by 1.5% on average. Its competing phases and elements may have used any of our builds. Put on one zero, their energies agreed within 0.13 meV per atom in nine of ten, but about one magnetic run in fifty ended in another state."}, "notes": ["A learned potential took the relaxation's first steps, and DFT finished it. No distortion of lower symmetry was looked for, except any that an order of spins or orbitals brings, so the crystal may be unstable against one.", "The hull is built from a list of measured and predicted phases of these elements, in the same method. Most of those were relaxed by a learned potential and then loosely by DFT, which in a few left the potential's cell as it was.", "In our tests the cohesive energies of 22 transition metals missed by 0.4 eV per atom on average, and a compound carries its elements' errors in proportion.", "The states at the Fermi level are averaged over about 0.1 eV.", "A label such as Cu1 counts that element's sites, in the structure's order.", "The formation energy is relative to fcc Pd (ferromagnetic in r²SCAN, unlike the real metal; the moments lower that metal by about 10 meV per Pd atom), fcc Cu and α-rhombohedral B.", "Our list of phases has no other structure of this formula, so none was compared."], "structure": {"origin_choice": 2, "cell": {"a": 11.136}, "sites": [["Pd", "48f", 0.4279, 0.125, 0.125], ["Cu", "16c", 0, 0, 0], ["Cu", "32e", 0.2068, 0.2068, 0.2068], ["B", "16d", 0.5, 0.5, 0.5]], "relaxed_in": "r²SCAN", "before_relaxation": {"source": "a measured one from the Crystallography Open Database", "space_group": "Fd-3m", "origin_choice": 2, "cell": {"a": 11.136}, "sites": [["Pd", "48f", 0.4292, 0.125, 0.125], ["Cu", "16c", 0, 0, 0], ["Cu", "32e", 0.2087, 0.2087, 0.2087], ["B", "16d", 0.5, 0.5, 0.5]]}}, "values": {"formation_energy_eV_per_atom": -0.189, "energy_above_hull_meV_per_atom": 0, "cohesive_energy_eV_per_atom": 4.5, "band_gap_eV": 0.0, "states_at_fermi_level_per_eV_per_atom": 0.25, "unenhanced_sommerfeld_coefficient_mJ_per_K2_per_mol_of_atoms": 0.59, "density_g_per_cm3": 10.02, "volume_Å3_per_atom": 12.33, "magnetic_order": "none", "dimensions_of_bonding": 3, "is_polar": false, "nearest_neighbours_Å": {"Pd–B": 2.13, "Cu–Cu": 2.4}, "neighbours": {"Pd": "2 B at 2.13 Å (136° apart), 6 Cu (2 at 2.67, 2 at 2.78 and 2 at 2.79 Å) and 4 Pd at 2.91 Å", "Cu1": "6 Cu at 2.40 Å and 6 Pd at 2.79 Å [icosahedron]", "Cu2": "6 Cu (3 at 2.40 and 3 at 2.58 Å) and 6 Pd (3 at 2.67 and 3 at 2.78 Å) [icosahedron]", "B": "6 Pd at 2.13 Å [BPd₆ octahedron, angles 86 to 94°]"}, "lowest_mixture_of_other_formulas": [{"formula": "PdCu3", "space_group": "P4/mmm", "share_of_atoms": 0.571, "formation_energy_eV_per_atom": -0.102, "structure_is_from": "the Materials Project"}, {"formula": "Pd2B", "space_group": "Pnnm", "share_of_atoms": 0.429, "formation_energy_eV_per_atom": -0.277, "structure_is_from": "the Materials Project"}], "energy_above_that_mixture_meV_per_atom": -12}, "measured": ["Measured at 293 K: a = 11.136 Å (Sologub et al., Dalton Transactions, 2016; COD 7038301). The relaxed volume is the same. In the measured cell, the relaxed fractional coordinates put every atom within 0.04 Å of its measured place.", "Measured: volume 12.33 Å³/atom (293 K, diffraction)."], "notes_on_the_results": {"notes": ["The relaxed crystal is itself among the listed phases, and the Materials Project or the COD lists a sample in its space group.", "No lower state came from starting with parallel spins."]}, "run_times": {"relaxation_and_ground_state": ["The learned potential PET-MAD, first guess at the structure, which DFT may not use (28 atoms): 9 s on 4 vCPUs (Intel Xeon).", "r²SCAN single point, 2 runs (28 atoms): 16 s (5×5×5 k-mesh, light settings) and 19 s (3×3×3 k-mesh, spin-polarised) on 4 vCPUs (AMD EPYC).", "r²SCAN single point, 3 runs (28 atoms): from 11 s (5×5×5 k-mesh, spin-polarised, light settings) to 13 s (7×7×7 k-mesh) on 16 vCPUs (AMD EPYC), summing to 36 s.", "r²SCAN relaxation (28 atoms, 5×5×5 k-mesh, 6 steps): 11 s on 16 vCPUs (AMD EPYC).", "r²SCAN single point with band energies (28 atoms, 5×5×5 k-mesh, bands at 47 k-points): 23 s on 16 vCPUs (AMD EPYC).", "Together these used 22 vCPU-minutes."]}}